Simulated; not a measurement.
{"material": "amorphous Si₀.₈Zr₀.₂O₂ on monolayer MoS₂", "family": "amorphous insulators on monolayer channels", "design": {"channel": "MoS2", "host": "Si", "guest": "Zr", "share": 0.2, "nitrogen": 0}, "what": "one periodic stack of amorphous Si₀.₈Zr₀.₂O₂ and monolayer MoS₂, with two interfaces", "formula": "Mo12Zr8H8O84S24Si32", "method": "A stack is periodic, with one perfect trigonal prismatic sheet of 12 formula units between the two faces of a film of the insulator. The film was melted and quenched alone by the learned potential PET-MAD, with every mass set to 25 u, and four hydrogens on each face, which extra anions balance (two H₂O in an oxide). Restraints kept it within 21 Å, the anions apart, and each hydrogen on an anion near its face. That potential, with D3's dispersion, laid the sheet on the film and set the stack's height. Then r²SCAN+rVV10 relaxed its atoms for up to about eight steps at Γ, and r²SCAN at one other k-point lined up the sheet and the film's middle by the potentials at their atoms. The insulator's edges are medians over 6 cells of the glass alone, which PET-MAD quenched and r²SCAN relaxed. They are from PBE0 with 1/ε∞ of exact exchange, in one snapshot of PET-MAD's zero-point and 300 K vibrations. The sheet is cut from the 2H crystal, as r²SCAN+rVV10 relaxes that. Its edges are the free sheet's in HSE06, each moved as spin–orbit coupling moves r²SCAN's. The code is our DFT code, but for the crystal, the spin–orbit shifts and the glass's ε∞, which are VASP's.", "check_against_measurements": {"summary": "This method failed its check, against 20 barriers for holes by photoemission on MoS₂ and WS₂ of one or more layers. A change of insulator was 1.31 eV off (root mean square), where 0.5 was allowed and predicting no change gives 1.28. The values were 1.0 eV off, and the worst, one each of TiO₂ and ZnO, 2.5 eV. Three changes of channel on silica were 0.95 eV off, against 0.57. Six conduction edges by internal photoemission were from 0.4 eV too low to 1.4 eV too high. These figures are from before hydrogen was tethered to the anions in the melt. The channel's gap, which the barrier for electrons subtracts, is unchecked, as are the density, the permittivity and the bonds.", "properties": {}}, "caveats": ["The barriers rest on the dipoles of the film's faces, which the potential and the assumed amount of hydrogen set, and the standard errors leave that out. The potential feels no long-range field, and nothing keeps a film unpolarised. So a stack's barriers are for the film's middle, between faces whose own can differ by 2 eV. An insulator that is grown on a sheet may meet it quite differently, and its screening of the sheet's gap isn't included.", "A stack has a gap if r²SCAN gives it over 0.3 eV at its one k-point. The others are averaged in, and the mean is unsound if they are the majority.", "By our own rule, a cell is partly crystallised if its cations' strongest Bragg peak is over half a perfect crystal's. Glassy ones have 0.15 to 0.4 of it, and some lie between.", "The hybrid's gaps of these glasses can miss those of real films by about 2 eV either way. Silica's is 9.9 eV against a measured 8.9 (Afanas'ev and Stesmans, 2000).", "The quick quench leaves defects in some films, such as molecules of water, or silicon with under four anions."], "against_photoemission": "This very pair wasn't compared. In the check's SiO₂ on monolayer MoS₂, the insulator's conduction edge over the channel's valence edge is 1.41 eV above one group's measured value. In the check's SiO₂ on multilayer MoS₂, the insulator's conduction edge over the channel's valence edge is 0.97 eV above one group's measured value. This design may miss by another amount.", "this_stack": {"electron_barrier_ev": 3.248, "hole_barrier_ev": 3.644, "r2scan_gap_at_one_k_point_ev": 2.136}, "mean_of_all_stacks": {"electron_barrier_ev": 2.997, "hole_barrier_ev": 3.896, "percent_with_a_gap": 100.0}, "partly_crystallised": false, "strongest_bragg_peak_of_the_cations": 0.217, "closest_pair_across_without_hydrogen": {"atoms": "S–O", "angstrom": 2.94}, "hydrogens_on_no_anion": 0, "oxygens_with_two_or_more_hydrogens": 0, "silicons_with_under_four_anions": 0, "quench_ps": 13.8, "structure_from_learned_potential": {"lattice_angstrom": [[11.0, 0.0, 0.0], [-5.5, 9.526, 0.0], [0.0, 0.0, 28.406]], "sites_fractional": [["Mo", 0.1611, 0.6675, 0.0553], ["S", 0.8276, 0.3347, 0.0013], ["S", 0.8275, 0.3346, 0.1106], ["Mo", 0.328, 0.001, 0.0553], ["S", 0.9935, 0.6668, 0.0009], ["S", 0.9951, 0.6686, 0.1102], ["Mo", 0.1606, 0.1684, 0.0554], ["S", 0.826, 0.8337, 0.0012], ["S", 0.8282, 0.835, 0.1106], ["Mo", 0.3279, 0.5012, 0.0561], ["S", 0.9931, 0.168, 0.0012], ["S", 0.9939, 0.1682, 0.1104], ["Mo", 0.4946, 0.8348, 0.0554], ["S", 0.161, 0.4997, 0.0011], ["S", 0.1605, 0.5016, 0.1105], ["Mo", 0.4953, 0.3343, 0.0565], ["S", 0.1606, 0.0016, 0.0007], ["S", 0.1597, 0.0015, 0.1093], ["Mo", 0.6609, 0.6674, 0.0562], ["S", 0.3302, 0.3355, 0.0022], ["S", 0.3272, 0.3341, 0.1108], ["Mo", 0.8268, 0.001, 0.0558], ["S", 0.4947, 0.6676, 0.0013], ["S", 0.4942, 0.6691, 0.1107], ["Mo", 0.6611, 0.1681, 0.0558], ["S", 0.3281, 0.8343, 0.0006], ["S", 0.328, 0.8342, 0.1098], ["Mo", 0.8276, 0.5006, 0.056], ["S", 0.4951, 0.1691, 0.0012], ["S", 0.4939, 0.1666, 0.1106], ["Mo", 0.9934, 0.8337, 0.0553], ["S", 0.6608, 0.5007, 0.0016], ["S", 0.6619, 0.5015, 0.111], ["Mo", 0.9934, 0.3343, 0.0559], ["S", 0.6611, 0.0018, 0.0009], ["S", 0.6601, 0.0011, 0.1103], ["O", 0.7558, 0.1891, 0.7891], ["O", 0.8225, 0.1663, 0.6996], ["O", 0.0253, 0.2552, 0.7646], ["O", 0.2824, 0.5687, 0.4625], ["O", 0.8192, 0.809, 0.4077], ["O", 0.5957, 0.629, 0.648], ["Zr", 0.0218, 0.2903, 0.349], ["Si", 0.1859, 0.7333, 0.712], ["Si", 0.9654, 0.6784, 0.2956], ["Si", 0.1248, 0.2151, 0.7957], ["Si", 0.7326, 0.3571, 0.3837], ["O", 0.4239, 0.0649, 0.3619], ["O", 0.5166, 0.0344, 0.6337], ["Si", 0.7713, 0.8067, 0.7575], ["O", 0.4331, 0.0302, 0.5459], ["O", 0.1568, 0.3448, 0.6561], ["Si", 0.6887, 0.6421, 0.6045], ["O", 0.1322, 0.9872, 0.3866], ["O", 0.6699, 0.3878, 0.6892], ["O", 0.0371, 0.868, 0.638], ["O", 0.7956, 0.9638, 0.7493], ["Zr", 0.2851, 0.1221, 0.3468], ["O", 0.0568, 0.6691, 0.3386], ["Si", 0.9383, 0.7608, 0.5992], ["Si", 0.6434, 0.1617, 0.8291], ["Si", 0.8817, 0.2538, 0.7491], ["O", 0.6059, 0.6987, 0.748], ["Si", 0.2283, 0.9178, 0.2544], ["Si", 0.2945, 0.3444, 0.8785], ["O", 0.3146, 0.8003, 0.4968], ["O", 0.4454, 0.4763, 0.4335], ["O", 0.0326, 0.4911, 0.6366], ["O", 0.4088, 0.3272, 0.3594], ["Zr", 0.2526, 0.9923, 0.776], ["O", 0.0648, 0.5661, 0.5045], ["O", 0.7378, 0.877, 0.3379], ["Si", 0.3086, 0.439, 0.4638], ["O", 0.588, 0.5577, 0.561], ["O", 0.4563, 0.0421, 0.4526], ["Si", 0.7574, 0.7472, 0.3539], ["O", 0.694, 0.8983, 0.6626], ["O", 0.1637, 0.3009, 0.4452], ["O", 0.7074, 0.3583, 0.3273], ["O", 0.3686, 0.345, 0.5994], ["O", 0.0202, 0.6723, 0.7037], ["O", 0.2191, 0.602, 0.7058], ["O", 0.4232, 0.0935, 0.7135], ["O", 0.8929, 0.529, 0.2678], ["Si", 0.0048, 0.1816, 0.4594], ["O", 0.9123, 0.4069, 0.7351], ["O", 0.2695, 0.8457, 0.6692], ["O", 0.2092, 0.9659, 0.4872], ["O", 0.1503, 0.6816, 0.4221], ["O", 0.6783, 0.1966, 0.3988], ["O", 0.2443, 0.1844, 0.7743], ["Si", 0.5241, 0.2972, 0.8317], ["O", 0.6431, 0.2642, 0.5837], ["O", 0.4777, 0.1303, 0.8116], ["Si", 0.522, 0.0524, 0.4012], ["O", 0.3945, 0.3882, 0.6908], ["O", 0.519, 0.3274, 0.5209], ["O", 0.8999, 0.2997, 0.302], ["Si", 0.6691, 0.3355, 0.5315], ["O", 0.2502, 0.0577, 0.2806], ["O", 0.6898, 0.0654, 0.5594], ["O", 0.9284, 0.2213, 0.5002], ["Si", 0.2047, 0.655, 0.4728], ["O", 0.4183, 0.3049, 0.8684], ["O", 0.6312, 0.0399, 0.8636], ["Zr", 0.8798, 0.4919, 0.6783], ["O", 0.0203, 0.7311, 0.5587], ["O", 0.6652, 0.3058, 0.8555], ["Si", 0.9733, 0.9203, 0.8389], ["O", 0.8364, 0.8068, 0.8088], ["Zr", 0.0387, 0.896, 0.4461], ["O", 0.5539, 0.3908, 0.7859], ["Si", 0.171, 0.5011, 0.6586], ["O", 0.7064, 0.0009, 0.4707], ["O", 0.7035, 0.2412, 0.4961], ["O", 0.8539, 0.7143, 0.3193], ["O", 0.8586, 0.7849, 0.7146], ["O", 0.3146, 0.8479, 0.2768], ["O", 0.7129, 0.2715, 0.2385], ["O", 0.9835, 0.0302, 0.4698], ["O", 0.3416, 0.5691, 0.6385], ["O", 0.9323, 0.89, 0.8945], ["O", 0.5551, 0.9283, 0.3898], ["O", 0.8133, 0.791, 0.5824], ["Si", 0.5264, 0.456, 0.3891], ["O", 0.8165, 0.6043, 0.6228], ["Si", 0.9993, 0.9104, 0.6887], ["Si", 0.0629, 0.5749, 0.3802], ["O", 0.0632, 0.7967, 0.2584], ["O", 0.3655, 0.4954, 0.9049], ["Zr", 0.5262, 0.7321, 0.6896], ["O", 0.2692, 0.9551, 0.1991], ["O", 0.4893, 0.886, 0.7106], ["O", 0.1253, 0.2016, 0.3198], ["O", 0.1142, 0.9146, 0.8278], ["O", 0.8021, 0.4914, 0.5309], ["O", 0.9247, 0.1598, 0.4058], ["O", 0.9666, 0.0362, 0.6773], ["O", 0.0116, 0.0813, 0.8277], ["O", 0.214, 0.3476, 0.8315], ["Si", 0.4518, 0.4075, 0.5497], ["Si", 0.5671, 0.092, 0.5817], ["Si", 0.4287, 0.9697, 0.6818], ["O", 0.9379, 0.6988, 0.4705], ["O", 0.6461, 0.4212, 0.4092], ["Zr", 0.7416, 0.953, 0.4053], ["Si", 0.8169, 0.0173, 0.6941], ["O", 0.9029, 0.4466, 0.3938], ["O", 0.1815, 0.2257, 0.9141], ["Si", 0.7551, 0.1275, 0.5073], ["Si", 0.8031, 0.3649, 0.2828], ["Si", 0.3523, 0.9634, 0.4965], ["O", 0.2422, 0.8094, 0.7619], ["Zr", 0.497, 0.3074, 0.7215], ["O", 0.1398, 0.4868, 0.3644], ["O", 0.1283, 0.9584, 0.723], ["Si", 0.9531, 0.6191, 0.515], ["O", 0.6082, 0.601, 0.3596], ["Si", 0.3243, 0.4054, 0.6441], ["O", 0.3345, 0.4116, 0.5173], ["H", 0.0949, 0.146, 0.2915], ["H", 0.4066, 0.9077, 0.2895], ["H", 0.2864, 0.0461, 0.1896], ["H", 0.7163, 0.3199, 0.2099], ["H", 0.4312, 0.5752, 0.8868], ["H", 0.5854, 0.0301, 0.8934], ["H", 0.0934, 0.1599, 0.8994], ["H", 0.0026, 0.8875, 0.9138]]}, "structure_after_r2scan": {"lattice_angstrom": [[11.0, 0.0, 0.0], [-5.5, 9.526, 0.0], [0.0, 0.0, 28.406]], "sites_fractional": [["Mo", 0.1555, 0.6603, 0.0579], ["S", 0.8221, 0.3273, 0.0036], ["S", 0.822, 0.3274, 0.1135], ["Mo", 0.3219, 0.9934, 0.0581], ["S", 0.9882, 0.6603, 0.0032], ["S", 0.9896, 0.6611, 0.1133], ["Mo", 0.1556, 0.1612, 0.0582], ["S", 0.8212, 0.8268, 0.0036], ["S", 0.8224, 0.8275, 0.1135], ["Mo", 0.3226, 0.4943, 0.0586], ["S", 0.9885, 0.1606, 0.0034], ["S", 0.989, 0.1607, 0.1134], ["Mo", 0.489, 0.8273, 0.0581], ["S", 0.1558, 0.4931, 0.0033], ["S", 0.1555, 0.4944, 0.1133], ["Mo", 0.4893, 0.3274, 0.0589], ["S", 0.1551, 0.9941, 0.0031], ["S", 0.1549, 0.9943, 0.1127], ["Mo", 0.6554, 0.6605, 0.0587], ["S", 0.3241, 0.3283, 0.0044], ["S", 0.3219, 0.3272, 0.1137], ["Mo", 0.8221, 0.994, 0.0585], ["S", 0.4892, 0.6605, 0.0036], ["S", 0.4889, 0.6613, 0.1135], ["Mo", 0.6554, 0.1604, 0.0585], ["S", 0.3223, 0.8272, 0.0029], ["S", 0.3221, 0.8262, 0.1126], ["Mo", 0.8222, 0.4942, 0.0585], ["S", 0.4891, 0.1611, 0.0035], ["S", 0.4882, 0.1595, 0.1135], ["Mo", 0.9884, 0.827, 0.0583], ["S", 0.6552, 0.4938, 0.0037], ["S", 0.6561, 0.4942, 0.1138], ["Mo", 0.9889, 0.3273, 0.0585], ["S", 0.6559, 0.9945, 0.0033], ["S", 0.6552, 0.9936, 0.1134], ["O", 0.765, 0.193, 0.7863], ["O", 0.832, 0.1706, 0.6975], ["O", 0.0378, 0.2633, 0.7623], ["O", 0.287, 0.575, 0.4634], ["O", 0.823, 0.8216, 0.406], ["O", 0.5961, 0.631, 0.6473], ["Zr", 0.0221, 0.2936, 0.3466], ["Si", 0.1882, 0.7354, 0.7104], ["Si", 0.9611, 0.681, 0.2951], ["Si", 0.1348, 0.2197, 0.7936], ["Si", 0.7322, 0.3562, 0.3851], ["O", 0.4233, 0.0712, 0.361], ["O", 0.5195, 0.0386, 0.6324], ["Si", 0.7765, 0.8096, 0.756], ["O", 0.4331, 0.0348, 0.5451], ["O", 0.1585, 0.3463, 0.6566], ["Si", 0.688, 0.6436, 0.6035], ["O", 0.1324, 0.9962, 0.3866], ["O", 0.6707, 0.3893, 0.69], ["O", 0.0388, 0.8657, 0.6365], ["O", 0.8035, 0.9676, 0.7475], ["Zr", 0.2841, 0.1286, 0.3456], ["O", 0.0427, 0.6662, 0.3402], ["Si", 0.9375, 0.7608, 0.5978], ["Si", 0.6497, 0.1605, 0.8258], ["Si", 0.8923, 0.2583, 0.7469], ["O", 0.6101, 0.704, 0.7471], ["Si", 0.2325, 0.917, 0.2573], ["Si", 0.2996, 0.3377, 0.8787], ["O", 0.3135, 0.8044, 0.4963], ["O", 0.4461, 0.4775, 0.4347], ["O", 0.0331, 0.4927, 0.6353], ["O", 0.4098, 0.3323, 0.3595], ["Zr", 0.2571, 0.9944, 0.7746], ["O", 0.0633, 0.5685, 0.5029], ["O", 0.7261, 0.8756, 0.3372], ["Si", 0.3084, 0.4423, 0.4641], ["O", 0.5858, 0.5597, 0.5601], ["O", 0.4524, 0.0466, 0.452], ["Si", 0.7563, 0.7525, 0.3533], ["O", 0.6958, 0.9005, 0.6616], ["O", 0.1631, 0.3082, 0.4438], ["O", 0.7079, 0.3639, 0.329], ["O", 0.3697, 0.3457, 0.5998], ["O", 0.0225, 0.6746, 0.7025], ["O", 0.2217, 0.6045, 0.7042], ["O", 0.424, 0.0965, 0.7117], ["O", 0.8872, 0.5317, 0.2673], ["Si", 0.0043, 0.1873, 0.4576], ["O", 0.9215, 0.4113, 0.7331], ["O", 0.2729, 0.8481, 0.6677], ["O", 0.2063, 0.9685, 0.4872], ["O", 0.1524, 0.6832, 0.4211], ["O", 0.6778, 0.1932, 0.398], ["O", 0.2552, 0.1902, 0.7713], ["Si", 0.5311, 0.2964, 0.8309], ["O", 0.6446, 0.2692, 0.5823], ["O", 0.4848, 0.1317, 0.8082], ["Si", 0.5171, 0.0539, 0.4007], ["O", 0.3997, 0.3981, 0.691], ["O", 0.5161, 0.3288, 0.5201], ["O", 0.8982, 0.3054, 0.301], ["Si", 0.6674, 0.3391, 0.5299], ["O", 0.2504, 0.0605, 0.28], ["O", 0.6909, 0.0707, 0.5578], ["O", 0.9273, 0.2293, 0.4976], ["Si", 0.2053, 0.6584, 0.4722], ["O", 0.4216, 0.2961, 0.8676], ["O", 0.6359, 0.0339, 0.8578], ["Zr", 0.8805, 0.4935, 0.6776], ["O", 0.0177, 0.733, 0.5562], ["O", 0.6715, 0.3021, 0.8536], ["Si", 0.9801, 0.9243, 0.8369], ["O", 0.8441, 0.8091, 0.8067], ["Zr", 0.0375, 0.9029, 0.4455], ["O", 0.5597, 0.3938, 0.786], ["Si", 0.1712, 0.5021, 0.6573], ["O", 0.707, 0.0062, 0.4691], ["O", 0.7001, 0.2441, 0.4944], ["O", 0.8528, 0.7248, 0.3169], ["O", 0.8593, 0.7843, 0.7124], ["O", 0.3108, 0.8488, 0.2861], ["O", 0.6936, 0.2725, 0.2419], ["O", 0.9884, 0.0397, 0.4708], ["O", 0.3406, 0.57, 0.6361], ["O", 0.9366, 0.8993, 0.8922], ["O", 0.5446, 0.9256, 0.3895], ["O", 0.8129, 0.7926, 0.5817], ["Si", 0.5279, 0.4571, 0.3905], ["O", 0.8153, 0.6041, 0.621], ["Si", 0.0016, 0.9095, 0.687], ["Si", 0.0593, 0.5747, 0.3804], ["O", 0.0664, 0.7975, 0.2589], ["O", 0.3713, 0.4855, 0.9069], ["Zr", 0.5281, 0.7352, 0.6891], ["O", 0.2862, 0.9474, 0.2032], ["O", 0.4932, 0.8909, 0.7096], ["O", 0.1291, 0.2095, 0.3172], ["O", 0.1219, 0.9185, 0.8271], ["O", 0.7994, 0.4953, 0.5282], ["O", 0.9254, 0.162, 0.4038], ["O", 0.97, 0.0356, 0.6747], ["O", 0.0183, 0.0831, 0.8231], ["O", 0.2224, 0.3463, 0.8314], ["Si", 0.4495, 0.4084, 0.5495], ["Si", 0.5682, 0.0967, 0.5805], ["Si", 0.4315, 0.9733, 0.6806], ["O", 0.938, 0.7022, 0.4676], ["O", 0.6431, 0.4165, 0.4113], ["Zr", 0.7346, 0.9579, 0.4032], ["Si", 0.8221, 0.0195, 0.6922], ["O", 0.902, 0.4443, 0.3961], ["O", 0.1865, 0.2167, 0.9134], ["Si", 0.7552, 0.1333, 0.5057], ["Si", 0.7973, 0.3685, 0.2831], ["Si", 0.3499, 0.967, 0.4961], ["O", 0.246, 0.8118, 0.7603], ["Zr", 0.4959, 0.3102, 0.7221], ["O", 0.1373, 0.4892, 0.3629], ["O", 0.1287, 0.9584, 0.7224], ["Si", 0.9513, 0.6219, 0.5124], ["O", 0.6134, 0.6031, 0.362], ["Si", 0.3258, 0.4086, 0.644], ["O", 0.3298, 0.4101, 0.5177], ["H", 0.1147, 0.1696, 0.286], ["H", 0.3962, 0.9081, 0.3029], ["H", 0.3042, 0.0356, 0.1903], ["H", 0.7196, 0.2972, 0.2095], ["H", 0.4413, 0.5682, 0.8911], ["H", 0.582, 0.0101, 0.8863], ["H", 0.0932, 0.1585, 0.9011], ["H", 0.0021, 0.8951, 0.9136]]}, "definitions": "The barrier for holes is the channel's valence edge less the insulator's, and that for electrons is the insulator's conduction edge less the channel's. By our own rule, the glass's valence edge passes over one filled level for every 20 anions, which in oxides usually puts it 0.2 to 0.7 eV under the highest, and with nitrogen can put it further. Its conduction edge passes over up to as many empty levels that are spread over fewer than ten atoms.", "run_times": ["r²SCAN and HSE06 on the channel in our DFT code, 2 runs (3 to 12 atoms): 8 to 30 s each on 16 vCPUs (AMD EPYC, Intel Xeon).", "melt, quench and vibrations of the glass with PET-MAD, 6 runs (105 atoms): 2,096 to 2,919 s each on 4 vCPUs (AMD EPYC).", "r²SCAN relaxation of the glass in our DFT code, 6 runs (105 atoms): 147 to 298 s each on 16 vCPUs (AMD EPYC, Intel Xeon).", "levels of the glass in our DFT code, once with HSE06 and twice with dielectric-dependent PBE0, 6 runs (105 atoms): 172 to 448 s each on 16 vCPUs (AMD EPYC, Intel Xeon).", "melt and quench of the film with PET-MAD, 16 runs (132 atoms): 1,744 to 2,681 s each on 4 vCPUs (AMD EPYC).", "relaxation of the sheet on the film with PET-MAD and D3, 16 runs (168 atoms): 246 to 754 s each on 4 vCPUs (AMD EPYC, Intel Xeon).", "r²SCAN+rVV10 relaxation of the stack in our DFT code, 16 runs (168 atoms): 66 to 124 s each on 16 vCPUs (AMD EPYC, Intel Xeon)."]}